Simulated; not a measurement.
{"formula": "Tl2AgPu3O12", "space_group": "C2/m", "property": "magnetic ground state among collinear orders", "method": {"name": "r²SCAN", "program": "dft", "known_error": "On compounds of Ce, Yb and the actinides in our tests, it told rightly whether a magnet has a net moment or is an antiferromagnet in 29 of 41, and gave moments to 30 of 43 that have no magnetic order."}, "notes": ["The moments are spins alone, and a site's is that within a sphere whose radius is about 0.4 of its atom's shortest bond.", "A label such as Pu2 counts that element's sites, in the structure's order.", "The values with spin–orbit coupling rest on a further run, with no atom moved and the spins started along c. All the others leave it out. A small change in an actinide's spin doesn't show that the coupling matters little.", "A partly filled 5f shell has several states in r²SCAN, and a calculation can end in one that is up to 0.1 eV per atom above the lowest, with another gap and another ranking of the magnetic orders. An order of the 5f electrons can distort a crystal far more here than it really does: in our tests it strained a cubic one by 3.5%.", "The moments on plutonium are the spins alone, without the orbital moment, which opposes the spin and is usually as large or larger. The real moments on plutonium, and their order, may be quite different, or they may vanish.", "r²SCAN puts the filled 5f levels of plutonium too high and the empty ones too low, so the real gap may be much wider than r²SCAN's, as it was by 1.5 to 2 eV in our tests of three dioxides.", "With spin–orbit coupling a gap in r²SCAN is usually too narrow, so it needn't be nearer the real one than the gap without."], "caution": "Some of these results are doubtful; see the notes after them.", "values": {"magnetic_order": "ferrimagnetic", "kind_of_order_is_decided_in_this_method": false, "net_moment_μB_per_formula_unit": 1.0, "magnetisation_T": 0.039, "site_moments_μB": {"Pu2": 0.98, "Pu1": -1.07, "O2": -0.08, "O1": 0.05, "O4": -0.05}, "with_spin_orbit": {"sizes_of_spin_moments_μB": {"Pu": 0.95}, "net_spin_moment_μB_per_formula_unit": 0.94}, "without_it_on_the_same_k_points": {"sizes_of_spin_moments_μB": {"Pu": 1.01}, "net_spin_moment_μB_per_formula_unit": 1.0}, "list_of_orders_from_another_structure_or_filling": [{"order": "spins opposed in 2/3 of the Pu–Pu pairs at 3.98 Å, 1/3 at 5.96 Å and 2/3 at 6.89 Å", "energy_meV_per_magnetic_atom": -11.5}, {"order": "the ground state's order (spins opposed in 2/3 of the Pu–Pu pairs at 3.98 Å, 2/3 at 5.96 Å and 2/3 at 6.89 Å)", "energy_meV_per_magnetic_atom": -11.4}, {"order": "spins opposed in 2/3 of the Pu–Pu pairs at 3.98 Å, 1/3 at 5.96 Å and 1/3 at 6.89 Å", "energy_meV_per_magnetic_atom": -11.0}, {"order": "spins opposed in none of the Pu–Pu pairs at 3.98 Å, all at 5.96 Å and none at 6.89 Å", "energy_meV_per_magnetic_atom": -0.1}, {"order": "parallel spins", "energy_meV_per_magnetic_atom": 0}]}, "structure": {"cell": {"a": 12.101, "b": 7.864, "c": 7.055, "beta": 116.33}, "sites": [["Tl", "4i", 0.3607, 0, 0.559], ["Ag", "2a", 0, 0, 0], ["Pu", "2c", 0, 0, 0.5], ["Pu", "4e", 0.25, 0.25, 0], ["O", "4i", 0.0937, 0, 0.3528], ["O", "4i", 0.2503, 0, 0.1092], ["O", "8j", 0.1114, 0.1921, 0.6928], ["O", "8j", 0.1358, 0.3033, 0.0854]], "relaxed_in": "r²SCAN", "starting_structure": "a calculated one from the Alexandria database"}, "ground_state": {"method": "r²SCAN", "program": "dft", "energy_above_hull_meV_per_atom": 111}, "notes_on_the_results": {"notes": ["By their coarse meshes of k-points, the list's energies can be several meV off.", "The runs in the list of orders had another structure, spin state or filling of the orbitals than the ground state, so their energies don't measure the coupling of its spins.", "The crystal's relaxation began in space group R-3m with 18 atoms in the primitive cell, and didn't keep that symmetry.", "The magnetic order is undecided, since the lowest states are too close to rank with confidence. One of them has opposed spins and no net moment, and the values are for another. Spins are parallel out to 3.93 Å, and opposed in all of the Pu1–Pu2 pairs at 4.00 Å. The pairs that O bridges at over 140° are Pu–O–Pu at 4.00 Å (145°), all opposed.", "No state is clearly lower than this one, of those found from 16 collinear starts. The list's distances and energies, per Pu, are from rougher runs with fewer k-points, on one structure from earlier in the search, far from the final one. With the two compared states relaxed and with the full k-points, this state lies 8.9 meV per Pu below parallel spins.", "Parallel spins gain 31 meV per Pu by a distortion that changes the crystal's symmetry, to which an opposed order led, and the comparison allows for that. Much of that gain may come from another filling of the f orbitals, and not from the atoms' moves."]}}